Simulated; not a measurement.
{"formula": "RbInCr2O8", "space_group": "C2/m", "property": "relaxed structure and formation energy", "method": {"name": "r²SCAN", "program": "dft", "known_error": "On oxides and halides in our tests, it missed measured formation enthalpies by 0.07 eV per atom and volumes by 1% on average. Its competing phases and elements may have used any of our builds. Put on one zero, their energies agreed within 0.13 meV per atom in nine of ten, but about one magnetic run in fifty ended in another state."}, "notes": ["A learned potential took the relaxation's first steps, and DFT finished it. No distortion of lower symmetry was looked for, except any that an order of spins or orbitals brings, so the crystal may be unstable against one.", "The hull is built from a list of measured and predicted phases of these elements, in the same method. Most of those were relaxed by a learned potential and then loosely by DFT, which in a few left the potential's cell as it was.", "In our tests the cohesive energies of 22 transition metals missed by 0.4 eV per atom on average, and a compound carries its elements' errors in proportion.", "A label such as O1 counts that element's sites, in the structure's order.", "Our list of phases has no other structure of this formula, so none was compared.", "In a chromate or an alkali metal's vanadate, the gap in r²SCAN can be too wide, as four were by 15 to 23% in our tests."], "structure": {"cell": {"a": 8.822, "b": 5.66, "c": 8.187, "beta": 95.96}, "sites": [["Rb", "2a", 0, 0, 0], ["In", "2c", 0, 0, 0.5], ["Cr", "4i", 0.3807, 0, 0.704], ["O", "4i", 0.2421, 0, 0.5547], ["O", "4i", 0.3181, 0, 0.8801], ["O", "8j", 0.0138, 0.2588, 0.3116]], "relaxed_in": "r²SCAN", "before_relaxation": {"source": "a calculated one from the Alexandria database", "space_group": "C2/m", "cell": {"a": 9.144, "b": 5.72, "c": 8.353, "beta": 94.08}, "sites": [["Rb", "2a", 0, 0, 0], ["In", "2c", 0, 0, 0.5], ["Cr", "4i", 0.3709, 0, 0.705], ["O", "4i", 0.2341, 0, 0.5635], ["O", "4i", 0.3113, 0, 0.8836], ["O", "8j", 0.0258, 0.2575, 0.3141]]}}, "values": {"formation_energy_eV_per_atom": -1.938, "energy_above_hull_meV_per_atom": 0, "cohesive_energy_eV_per_atom": 4.68, "band_gap_eV": 2.82, "gap_is_direct": false, "least_direct_gap_eV": 2.95, "density_g_per_cm3": 3.53, "volume_Å3_per_atom": 16.94, "magnetic_order": "none", "dimensions_of_bonding": 3, "is_polar": false, "nearest_neighbours_Å": {"Cr–O": 1.6, "In–O": 2.14, "Rb–O": 2.93}, "neighbours": {"Rb": "10 O (4 at 2.93, 2 at 3.07 and 4 at 3.35 Å)", "In": "6 O at 2.14 Å [InO₆ octahedron, angles 86 to 94°]", "Cr": "4 O (1 at 1.60, 1 at 1.64 and 2 at 1.66 Å) [CrO₄ tetrahedron]", "O1": "1 Cr at 1.64 Å and 1 In at 2.14 Å (Cr–O–In 144°)", "O2": "1 Cr at 1.60 Å and 3 Rb (1 at 3.07 and 2 at 3.35 Å)", "O3": "1 Cr at 1.66 Å, 1 In at 2.14 Å (Cr–O–In 134°) and 1 Rb at 2.93 Å"}, "shortest_distances_of_other_pairs_Å": {"In–Cr": 3.5, "Rb–Cr": 3.8}, "lowest_mixture_of_other_formulas": [{"formula": "RbCr3O8", "space_group": "C2/m", "share_of_atoms": 0.5, "formation_energy_eV_per_atom": -2.067, "structure_is_from": "the Materials Project"}, {"formula": "Rb2Cr2O7", "space_group": "C2/c", "share_of_atoms": 0.229, "formation_energy_eV_per_atom": -2.033, "structure_is_from": "the Materials Project"}, {"formula": "In2O3", "space_group": "Ia-3", "share_of_atoms": 0.208, "formation_energy_eV_per_atom": -1.851, "structure_is_from": "the Materials Project"}, {"formula": "O2", "space_group": "C2/m", "share_of_atoms": 0.062, "formation_energy_eV_per_atom": -0.028, "structure_is_from": "the Materials Project"}], "energy_above_that_mixture_meV_per_atom": -52}, "notes_on_the_results": {"notes": ["Through its 6 O, In shares corners with 6 Cr. Through its 4 O, Cr shares corners with 3 In. That count leaves out Rb.", "The formation energy is relative to bcc Rb, tetragonal In, antiferromagnetic bcc Cr and O₂ molecules.", "No moments survive from a start with parallel spins.", "The band gap is indirect, from the zone-boundary point k = (0, 0, 0.5) to a point near k = (0, 0.67, 0). The least direct gap lies at a point near k = (1, 0.17, 0). Here k is in the reciprocal axes of the conventional cell."]}, "run_times": {"relaxation_and_ground_state": ["The learned potential PET-OMat, first guess at the structure, which DFT may not use (12 atoms): 9 s on 4 vCPUs (Intel Xeon).", "r²SCAN single point, 2 runs (12 atoms): 12 s (48 k-points, spin-polarised) and 16 s (196 k-points) on 4 vCPUs (AMD EPYC).", "r²SCAN relaxation (12 atoms, 48 k-points, 8 steps): 22 s on 4 vCPUs (AMD EPYC).", "r²SCAN single point with band energies (12 atoms, 48 k-points, bands at 103 k-points): 5 s on 16 vCPUs (AMD EPYC).", "r²SCAN single point with band energies (12 atoms, 48 k-points, bands at 49 k-points): 12 s on 4 vCPUs (AMD EPYC).", "Together these used 6.1 vCPU-minutes."]}}